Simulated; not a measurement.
{"material": "amorphous ZrO₂", "defect": "Bi in place of Zr", "method": "These results are calculated by density functional theory, in the hybrid HSE06 unless a key names another functional. The film is modelled by 6 periodic cells, with no surface, which were chosen from 12 for a low energy and a wide gap. First the learned potential PET-MAD-S 1.6 quenched them from the melt at about 70 K/ps, with springs to keep hot anions from pairing. r²SCAN then aged each by keeping whichever of over 100 local disturbances lowered it, and r²SCAN+rVV10 relaxed it to zero stress. Plain r²SCAN then relaxed its atoms once more. Each site is a random Zr atom of a cell. The film only relaxes about the defect, and isn't melted or annealed with it, so an impurity that was there during growth may be bonded otherwise. Our plane-wave PAW DFT code relaxed each charge at fixed volume and spin, first in r²SCAN (500 eV) from distorted starts and from the neighbouring charges' structures, and then in HSE06 (450 eV) from the best of those, at Γ. Spin–orbit coupling and zero-point motion are left out. Charged cells have Kumagai and Oba's correction, and vertical levels that of Gake et al., both in our own code, with the film's dielectric constants from perturbation theory in r²SCAN, at Γ in one to three of its cells.", "known_error": "In our tests, mostly on vacancies, H and main-group guests in oxides and nitrides, a site's thermodynamic level in HSE06 moved by 0.05 eV in VASP at the same structures (root mean square), by 0.2 in a cell four times as large, and by 0.2 with 60% more starts, which moved a mean of six sites by 0.1. Most hardly moved, and a few by 1 eV or more. Those starts moved HSE06's vertical levels by 0.4 eV, and formation energies in both HSE06 and r²SCAN by 0.2, apart from two sites in Si₃N₄. Where we compared them, HSE06's gaps of such cells lay from about 1.5 eV under measured ones (SiO₂ and AlN) to about 1 over (Nb₂O₅), so whether a level near an edge is in a real film's gap isn't settled.", "check_against_measurements": "In HSE06, eleven vertical levels in amorphous oxides were 0.9 eV from measured absorption, photoemission and detrapping energies (root mean square), which misses our bar of 0.6, though an absorption also has the attraction that these leave out. The error in a change was 1.2 eV, against 2.1 for predicting none. HSE06's thermodynamic levels in two silicate glasses failed against redox potentials in melts: under 80% of pairs were in order, and changes were worse than predicting none. A melt compensates each charge and these cells don't, and the errors follow the defect's charge, by about 1 eV for each unit.", "definitions": "A level is the Fermi level at which two relaxed charges are equal in energy, whatever barrier lies between them. A vertical level keeps the atoms of its first charge, and has no attraction between electron and hole. Each method's edges are its own highest filled and lowest empty levels of the same cell with nothing added. They can be tail states, and they and the film's own traps can lie on the miscoordinated atoms that a fast quench leaves. U is the level at which a charge gains an electron less that at which it loses one. It is given only at sites where every carrier is on or beside the defect, and the spin on the Bi changes in both steps with no bond between anions made or broken, so its mean needn't be the difference of the mean levels. A carrier counts as spread if under about half of it lies in a sphere of 15 atoms' volume. So small a cell can't hold a shallow, hydrogen-like state. A state with no unpaired electron is spin-restricted. Each method has its own state of each charge, which is the lowest that it found, except that one with a spread carrier has to be 0.7 eV lower to count, and one with a carrier trapped elsewhere 0.5 eV. Charges that weren't tried can be lower, as the film itself can trap further carriers. A bond is any contact within 0.45 Å of the covalent radii's sum that no third atom bridges at over 80°. Formation energies have the Fermi level at the method's own valence edge, and exchange atoms with rhombohedral Bi and ω-Zr. They leave out what the glass itself gained, where undoing the defect shows a gain. If the Bi held all the change, its formal valence would be the charge plus 4. An atom's spin or share is that in its Voronoi cell.", "charges_tried": ["+1", "0", "−1", "−2"], "site": "6 of 6", "place_angstrom": [4.9, 2.08, 3.3], "bonds_of_the_Zr_that_was_there_in_r2scan": "O at 2.01, O at 2.10, O at 2.10, O at 2.26, O at 2.31, O at 2.31, O at 2.43 Å", "the_host_cells_atoms_by_number_of_bonds_in_r2scan": {"O": {"2": 3, "3": 46, "4": 23}, "Zr": {"5": 1, "6": 15, "7": 19, "8": 1}}, "structure_before_relaxing_made_from_the_r2scan_host": {"lattice_angstrom": [[10.994, 0.081, 0.074], [0.081, 10.905, 0.126], [0.074, 0.126, 11.398]], "positions_angstrom": {"O1": [4.86, 6.27, 2.72], "O2": [1.33, 9.78, 9.16], "O3": [1.56, 4.63, 2.19], "O4": [8.63, 9.08, 5.44], "O5": [1.15, 8.59, 0.86], "O6": [3.17, 3.55, 7.18], "O7": [1.29, 1.63, 1.76], "O8": [3.25, 0.79, 4.55], "O9": [8.78, 1.88, 11.35], "O10": [1.94, 6.89, 8.3], "O11": [4.23, 0.2, 7.14], "O12": [4.74, 4.0, 4.58], "O13": [1.36, 8.25, 5.72], "O14": [10.68, 7.02, 3.38], "O15": [9.12, 9.49, 0.29], "O16": [6.85, 5.17, 5.95], "O17": [9.93, 2.84, 2.06], "O18": [4.96, 5.86, 8.53], "O19": [7.55, 9.6, 9.31], "O20": [2.74, 5.62, 5.71], "O21": [7.05, 10.8, 6.62], "O22": [7.15, 7.21, 10.56], "O23": [6.08, 8.7, 4.34], "O24": [2.41, 1.27, 8.63], "O25": [8.53, 10.79, 3.04], "O26": [8.61, 3.41, 7.22], "O27": [5.68, 0.13, 3.44], "O28": [7.58, 5.42, 1.07], "O29": [0.25, 1.06, 4.26], "O30": [7.29, 3.99, 10.38], "O31": [9.87, 10.48, 9.27], "O32": [3.7, 9.11, 5.3], "O33": [3.99, 8.4, 8.26], "O34": [10.1, 6.32, 1.08], "O35": [4.88, 6.81, 5.82], "O36": [9.74, 4.17, 11.08], "O37": [2.22, 6.03, 0.09], "O38": [5.79, 3.35, 7.77], "O39": [5.4, 1.76, 5.48], "O40": [8.26, 4.4, 3.23], "O41": [3.13, 10.69, 11.05], "O42": [10.56, 3.95, 4.82], "O43": [4.65, 7.76, 10.76], "O44": [3.84, 3.52, 2.21], "O45": [0.65, 4.57, 8.17], "O46": [1.56, 3.14, 10.99], "O47": [7.77, 1.54, 8.84], "O48": [0.28, 0.12, 0.01], "O49": [0.97, 2.34, 6.91], "O50": [8.19, 2.13, 5.07], "O51": [9.76, 0.25, 6.69], "O52": [10.43, 7.45, 10.1], "O53": [6.68, 10.76, 0.66], "O54": [9.17, 5.47, 8.89], "O55": [4.88, 5.27, 11.4], "O56": [10.93, 6.08, 6.26], "O57": [7.51, 7.74, 2.2], "O58": [3.2, 4.48, 9.71], "O59": [2.13, 3.36, 4.54], "O60": [9.99, 8.19, 7.39], "O61": [2.49, 6.91, 3.2], "O62": [8.65, 6.5, 4.8], "O63": [4.62, 2.54, 10.69], "O64": [10.85, 9.64, 4.29], "O65": [10.77, 2.22, 9.39], "O66": [2.59, 9.57, 2.97], "O67": [6.43, 2.47, 2.07], "O68": [5.2, 10.3, 9.78], "O69": [3.85, 0.82, 1.68], "O70": [1.78, 10.8, 6.7], "O71": [5.13, 8.7, 1.71], "O72": [6.96, 8.06, 7.41], "Zr73": [1.81, 3.17, 8.94], "Zr74": [4.86, 4.76, 6.45], "Zr75": [8.81, 6.31, 2.68], "Zr76": [0.59, 2.77, 3.28], "Zr77": [10.78, 2.15, 0.3], "Zr78": [8.27, 11.0, 10.63], "Zr79": [2.06, 10.68, 1.35], "Zr80": [8.59, 9.63, 7.56], "Zr81": [4.85, 0.69, 11.36], "Zr82": [5.99, 8.37, 9.26], "Zr83": [1.09, 4.3, 6.12], "Zr84": [8.92, 3.3, 9.26], "Zr85": [1.01, 6.73, 1.73], "Zr86": [5.31, 10.55, 5.5], "Zr87": [2.97, 1.64, 6.38], "Zr88": [1.74, 10.13, 4.79], "Zr89": [10.83, 6.56, 8.28], "Zr90": [9.38, 0.24, 4.6], "Zr91": [4.16, 8.17, 3.35], "Zr92": [8.58, 4.17, 5.24], "Zr93": [6.91, 7.29, 5.61], "Zr94": [7.09, 1.93, 6.89], "Zr95": [8.93, 6.11, 10.81], "Zr96": [6.99, 9.75, 2.47], "Zr97": [0.28, 0.51, 7.99], "Zr98": [10.95, 9.33, 10.79], "Zr99": [10.35, 7.87, 5.25], "Zr100": [8.01, 3.36, 1.32], "Zr101": [3.33, 10.3, 8.94], "Zr102": [2.94, 4.11, 0.49], "Zr103": [3.01, 7.53, 6.56], "Zr104": [3.26, 4.99, 3.58], "Zr105": [5.44, 4.09, 9.67], "Zr106": [3.37, 6.56, 9.74], "Zr107": [5.81, 6.78, 0.9], "Bi108": [4.9, 2.08, 3.3]}}, "gap_in_hse06_ev": 5.24, "gap_in_r2scan_ev": 4.07, "levels": [{"charges": "+1/0", "above_valence_edge_in_hse06_ev": 1.52, "below_conduction_edge_in_hse06_ev": 3.72, "above_valence_edge_in_r2scan_ev": 0.83}, {"charges": "0/−1", "above_valence_edge_in_hse06_ev": 1.23, "below_conduction_edge_in_hse06_ev": 4.01, "above_valence_edge_in_r2scan_ev": 0.69}, {"charges": "−1/−2", "above_valence_edge_in_hse06_ev": 5.1, "below_conduction_edge_in_hse06_ev": 0.14, "above_valence_edge_in_r2scan_ev": 4.15}, {"charges": "+1/−1", "above_valence_edge_in_hse06_ev": 1.37, "below_conduction_edge_in_hse06_ev": 3.87, "above_valence_edge_in_r2scan_ev": 0.76}], "vertical_levels": [{"from_charge": "+1", "to_charge": "0", "above_valence_edge_in_hse06_ev": 2.72, "below_conduction_edge_in_hse06_ev": 2.52}, {"from_charge": "0", "to_charge": "+1", "above_valence_edge_in_hse06_ev": 0.48, "below_conduction_edge_in_hse06_ev": 4.76}, {"from_charge": "0", "to_charge": "−1", "above_valence_edge_in_hse06_ev": 2.14, "below_conduction_edge_in_hse06_ev": 3.1}, {"from_charge": "−1", "to_charge": "0", "above_valence_edge_in_hse06_ev": 0.44, "below_conduction_edge_in_hse06_ev": 4.79}, {"from_charge": "−2", "to_charge": "−1", "above_valence_edge_in_hse06_ev": 3.72, "below_conduction_edge_in_hse06_ev": 1.52}], "u_by_charge_in_hse06_ev": {"0": -0.29, "−1": 3.87}, "states_in_hse06": [{"charge": "+1", "unpaired_electrons": 0, "lowest_of_the_charges_tried_at_fermi_levels": "below 1.37 eV", "formation_energy_in_r2scan_ev": 7.53, "correction_included_in_hse06_ev": 0.1, "bonds_of_the_added_Bi": "O at 2.06, O at 2.07, O at 2.09, O at 2.19, O at 2.24, O at 2.30, O at 2.50 Å", "unpaired_electrons_tried_in_either_method": [0], "starts": {"HSE06": 1, "r²SCAN": 14}, "largest_force_ev_per_angstrom": 0.019, "relaxed_positions_of_atoms_that_moved_over_0.15_angstrom": {"O63": [4.71, 2.44, 10.58]}}, {"charge": "0", "unpaired_electrons": 1, "carriers": "on or beside the defect", "formation_energy_in_r2scan_ev": 8.36, "bonds_of_the_added_Bi": "O at 2.11, O at 2.16, O at 2.17, O at 2.26, O at 2.51, O at 2.53, O at 2.56 Å", "atoms_with_most_spin": [{"atom": "Bi108", "spin": 0.21}, {"atom": "O39", "spin": 0.13, "from_the_added_atom_angstrom": 2.5, "bonds": "Zr at 2.12, Zr at 2.20, Zr at 2.45, Bi at 2.51 Å"}, {"atom": "O27", "spin": 0.12, "from_the_added_atom_angstrom": 2.2, "bonds": "Zr at 2.06, Zr at 2.10, Bi at 2.16 Å"}, {"atom": "O44", "spin": 0.12, "from_the_added_atom_angstrom": 2.2, "bonds": "Zr at 2.02, Zr at 2.09, Bi at 2.17 Å"}], "unpaired_electrons_tried_in_either_method": [1], "starts": {"HSE06": 1, "r²SCAN": 14}, "largest_force_ev_per_angstrom": 0.019, "relaxed_positions_of_atoms_that_moved_over_0.15_angstrom": {"O39": [5.32, 1.73, 5.64], "O63": [4.72, 2.43, 10.55], "O67": [6.47, 2.45, 1.85]}}, {"charge": "−1", "unpaired_electrons": 0, "carriers": "on or beside the defect", "lowest_of_the_charges_tried_at_fermi_levels": "above 1.37 eV and below 5.10 eV", "formation_energy_in_r2scan_ev": 9.05, "correction_included_in_hse06_ev": 0.03, "bonds_of_the_added_Bi": "O at 2.15, O at 2.24, O at 2.25, O at 2.26 Å", "unpaired_electrons_tried_in_either_method": [0, 2], "starts": {"HSE06": 1, "r²SCAN": 21}, "largest_force_ev_per_angstrom": 0.031, "relaxed_positions_of_atoms_that_moved_over_0.15_angstrom": {"O8": [3.2, 0.7, 4.67], "O11": [4.13, -0.03, 7.18], "O12": [4.72, 4.21, 4.64], "O35": [4.88, 6.8, 5.97], "O39": [5.26, 1.72, 5.83], "O44": [3.82, 3.75, 2.11], "O63": [4.71, 2.41, 10.48], "O67": [6.47, 2.41, 1.62], "Zr102": [2.81, 4.25, 0.48], "Bi108": [4.95, 2.09, 3.1]}}, {"charge": "−2", "unpaired_electrons": 1, "carriers": "on or beside the defect", "lowest_of_the_charges_tried_at_fermi_levels": "above 5.10 eV", "formation_energy_in_r2scan_ev": 13.2, "correction_included_in_hse06_ev": 0.19, "bonds_of_the_added_Bi": "O at 2.31, O at 2.32, O at 2.38, O at 2.43, O at 2.57 Å", "atoms_with_most_spin": [{"atom": "Bi108", "spin": 0.54}], "other_minima": [{"uncorrected_energy_over_this_in_hse06_ev": -0.35, "unpaired_electrons": 1, "carriers": "some trapped elsewhere in the film"}], "unpaired_electrons_tried_in_either_method": [1], "starts": {"HSE06": 2, "r²SCAN": 19}, "largest_force_ev_per_angstrom": 0.043, "relaxed_positions_of_atoms_that_moved_over_0.15_angstrom": {"O8": [3.23, 0.64, 4.7], "O9": [8.87, 1.86, 11.22], "O11": [4.17, 0.06, 7.19], "O12": [4.69, 4.23, 4.69], "O27": [5.85, 0.13, 3.54], "O35": [4.89, 6.83, 5.99], "O39": [5.3, 1.77, 5.78], "O44": [3.94, 3.79, 2.12], "O53": [6.74, 10.6, 0.66], "O63": [4.46, 2.6, 10.63], "O67": [6.39, 2.28, 1.17], "Zr81": [4.96, 0.81, 11.43], "Zr100": [8.03, 3.35, 1.15], "Bi108": [5.46, 2.39, 3.29]}}]}